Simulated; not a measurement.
{"formula": "Ti4Co2Zn5", "space_group": "P2/m", "property": "plasma frequency and Fermi velocity", "method": {"name": "r²SCAN", "program": "The DFT code and BoltzTraP2 26.3.1", "known_error": "In our tests on 28 metals, its plasma frequencies missed the measured ones by 13% in the median and were mostly too high, most of all in the magnets Fe and FeSn, at 1.7 and 2.6 times the measured."}, "notes": ["BoltzTraP2 interpolated the bands from 3564 irreducible k-points. The sums over the Fermi surface are at 300 K, without spin–orbit coupling. The plasma frequency is Drude's, unscreened. All electrons are taken to have one mean free path λ, which isn't calculated. Correlations that make electrons heavier are left out.", "These are the figures of the magnetic order that is given, and can change much with that order.", "The remaining notes are on the crystal's structure and ground state.", "r²SCAN puts the magnetic metals Cr, Fe and Co too low in energy beside many of their compounds, so one that has been made can seem unstable, most of all where that element is among its competing phases.", "r²SCAN can give a metal moments that are too large, or that the real one lacks, and can choose the wrong order."], "structure": {"cell": {"a": 6.669, "b": 2.881, "c": 8.394, "beta": 93}, "sites": [["Ti", "2m", 0.2725, 0, 0.5514], ["Ti", "2m", 0.3456, 0, 0.1364], ["Co", "2n", 0.4299, 0.5, 0.3573], ["Zn", "1b", 0, 0.5, 0], ["Zn", "2n", 0.0507, 0.5, 0.312], ["Zn", "2n", 0.303, 0.5, 0.8427]], "relaxed_in": "r²SCAN", "starting_structure": "a calculated one from the Alexandria database"}, "values": {"plasma_frequency_eV": 2.49, "rms_fermi_velocity_1e5_m_per_s": 2.48, "resistivity_times_mean_free_path_1e-16_ohm_m2": 21.3, "lowest_plasma_frequency_eV": 1.95, "highest_plasma_frequency_eV": 3.08, "resistivity_times_mean_free_path_along_best_axis_1e-16_ohm_m2": 14.2, "resistivity_times_mean_free_path_along_worst_axis_1e-16_ohm_m2": 30.9}, "ground_state": {"method": "r²SCAN", "program": "dft", "energy_above_hull_meV_per_atom": 108, "magnetic_order": "antiferromagnetic"}, "notes_on_the_results": {"notes": ["The plasma frequency is 3.08 eV along b, 2.30 at 3° from c and 1.95 at 3° from the normal to the bc plane, with a root mean square of 2.49. On their own k-mesh, these sums have 0.56 states per eV and atom at the Fermi level.", "The resistivity times λ is 14.2 × 10⁻¹⁶ Ω m² along b, 26.3 at 16° from [10−1] and 30.9 at 22° from the normal to the bc plane, with a harmonic mean of 21.3."]}, "run_times": {"this_property": ["r²SCAN single point with band energies, 20 runs (22 atoms, 288 k-points, spin-polarised): from 56 s (bands at 70 k-points) to 2.4 min (bands at 320 k-points) on 16 vCPUs (AMD EPYC), summing to 33 min.", "BoltzTraP2, band interpolation and Boltzmann transport, 4 runs (22 atoms, 28 bands): from 5 s (189 irreducible k-points) to 11 s (1,312 irreducible k-points) on 4 vCPUs (AMD EPYC), summing to 27 s.", "BoltzTraP2, band interpolation and Boltzmann transport (22 atoms, 28 bands, 3,564 irreducible k-points): 50 s on 32 vCPUs (AMD EPYC).", "Together these used 9.3 vCPU-hours."]}}